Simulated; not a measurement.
{"formula": "Ba3TiTa2O9", "space_group": "P-1", "property": "magnetic ground state among collinear orders", "method": {"name": "r²SCAN+U (U = 1.4 eV on Ti)", "program": "dft", "known_error": "On oxides and halides with a U in our tests, it told rightly whether a magnet has a net moment or is an antiferromagnet in 158 of 184, missed measured ordered moments by 0.3 μB on average, and gave an order to 10 of 11 that really have none. Its competing phases and elements may have used one too. Put on one zero, their energies agreed within 0.13 meV per atom in nine of ten, but about one magnetic run in fifty ended in another state."}, "notes": ["The moments are spins alone, and a site's is that within a sphere whose radius is about 0.4 of its atom's shortest bond.", "The values with spin–orbit coupling rest on a further run, with no atom moved and the spins started along c. All the others leave it out.", "A U can give moments to a compound with one d electron that really has none, as it does the metal SrVO₃, and VO₂, whose ions really pair.", "With a U, an order of the d orbitals can distort a crystal far more than it really does."], "caution": "Some of these results are doubtful; see the notes after them.", "structure": {"cell": {"a": 5.787, "b": 5.792, "c": 7.114, "alpha": 90.23, "beta": 90.3, "gamma": 119.65}, "sites": [["Ba", "1a", 0, 0, 0], ["Ba", "2i", 0.3349, 0.671, 0.3369], ["Ti", "1b", 0, 0, 0.5], ["Ta", "2i", 0.3327, 0.6654, 0.8265], ["O", "1c", 0, 0.5, 0], ["O", "1d", 0.5, 0, 0], ["O", "1e", 0.5, 0.5, 0], ["O", "2i", 0.1701, 0.3418, 0.6755], ["O", "2i", 0.17, 0.8271, 0.6744], ["O", "2i", 0.3465, 0.174, 0.3243]], "relaxed_in": "r²SCAN+U (U = 1.4 eV on Ti)", "starting_structure": "a calculated one from the Open Quantum Materials Database"}, "values": {"magnetic_order": "antiferromagnetic", "kind_of_order_is_decided_in_this_method": true, "net_moment_μB_per_formula_unit": 0.0, "site_moments_μB": {"Ti": [1.07, -1.07]}, "with_spin_orbit": {"sizes_of_spin_moments_μB": {"Ti": 1.07}}, "without_it_on_the_same_k_points": {"sizes_of_spin_moments_μB": {"Ti": 1.07}}, "list_of_orders": [{"order": "spins opposed in none of the Ti–Ti pairs at 5.77 Å, none at 5.80 Å and all at 7.09 Å", "energy_meV_per_magnetic_atom": -33}, {"order": "spins opposed in half of the Ti–Ti pairs at 5.77 Å, all at 5.80 Å and none at 7.09 Å (0.8 μB on Ti)", "energy_meV_per_magnetic_atom": -33}, {"order": "the ground state's order (spins opposed in half of the Ti–Ti pairs at 5.77 Å, all at 5.80 Å and all at 7.09 Å)", "energy_meV_per_magnetic_atom": -20}, {"order": "spins opposed in all of the Ti–Ti pairs at 5.77 Å, none at 5.80 Å and none at 7.09 Å (0.8 μB on Ti)", "energy_meV_per_magnetic_atom": -0.4}, {"order": "parallel spins (0.8 μB on Ti)", "energy_meV_per_magnetic_atom": 0}]}, "ground_state": {"method": "r²SCAN+U", "program": "dft", "energy_above_hull_meV_per_atom": 3}, "notes_on_the_results": {"notes": ["By their coarse meshes of k-points, the list's energies can be several meV off.", "The crystal's structure is within 0.1 Å of space group P-3m1.", "The crystal's relaxation began in space group P-3m1 with 15 atoms in the primitive cell, and didn't keep that symmetry.", "Spins are opposed in half of the Ti–Ti pairs at 5.79 Å and in all at 5.82 Å. The spins form alternating (1 0 −1) layers, 4.1 Å apart.", "This is the lowest state found from 12 collinear starts. The list's distances and energies, per Ti, are from rougher runs with fewer k-points, on the structure relaxed from parallel spins. With the two compared states relaxed and with the full k-points, this state lies 43 meV per Ti below parallel spins. The order that is lowest in the list ends 19.5 meV per Ti above this one. The list leaves out further states, from +2.4 up.", "This order ends lower than in the list, after a relaxation that strains the crystal by up to 1.0% and shifts atoms by up to 0.06 Å.", "The electrons with a U may settle in several states, and this is the lowest that a search found in this cell. The orbitals with a U have less symmetry than the starting structure, and the atoms were free to follow.", "The crystal comes out as a metal with its U, which suits insulators: a U favours moments, and an order of charges or orbitals that would open a gap can be missed."]}}